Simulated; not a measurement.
{"formula": "CaIrZn3", "space_group": "P4/nmm", "property": "dilute substitutional solute", "of": {"solute": "Fe"}, "method": {"name": "r²SCAN supercell, relaxed in a fixed cell and corrected for its strain", "program": "dft", "known_error": "In pure non-magnetic metals, plain r²SCAN missed 22 measured heats of solution by 0.13 eV on average and up to 0.5, 32 changes of volume by 0.6 Å³ and up to 3.8, with transition metals' the worst, and 18 bindings with a vacancy by 0.07 eV and up to 0.2, and all three heats at saturation were 0.3 to 0.7 eV too high; no compound was checked."}, "notes": ["One atom of Fe took the place of one of Zn or Ir or Ca in a supercell of 60 atoms that repeats every 10.1 Å, and the atoms were relaxed in the fixed cell. Each of four unlike sites was calculated.", "An element's sites are numbered in the order in which the structure lists them.", "The values leave out spin–orbit coupling."], "caution": "Some of these results are doubtful; see the notes after them.", "structure": {"origin_choice": 2, "cell": {"a": 6.128, "c": 5.12}, "sites": [["Ca", "2a", 0.75, 0.25, 0], ["Ir", "2c", 0.25, 0.25, 0.2792], ["Zn", "2c", 0.25, 0.25, 0.804], ["Zn", "4e", 0, 0, 0.5]], "relaxed_in": "r²SCAN", "starting_structure": "a calculated one from the Open Quantum Materials Database"}, "values": {"replaces": "Zn", "site": ["Zn", "4e", 0, 0, 0.5], "heat_of_solution_from_its_element_eV": 0.92, "chemical_potential_of_the_replaced_atom_for_that_heat_from_its_element_eV": -0.19, "heat_of_solution_at_saturation_eV": 0.92, "change_of_volume_Å3_per_solute_atom": -2.1, "solute_moment_μB": 3.1}, "ground_state": {"method": "r²SCAN", "program": "dft", "energy_above_hull_meV_per_atom": 40, "magnetic_order": "none"}, "notes_on_the_results": {"notes": ["Its heat of solution on Zn2 is 0.92 eV, counted from ferromagnetic bcc Fe (space group Im-3m). By these energies the host lies above a mixture of other phases, and so can't grow in equilibrium. The conditions that those would set stand in for its growth, with a chemical potential, counted from the element at 0 K, of −0.19 eV for Zn. The heat would be 1.04 eV on Ir, 1.06 eV on Zn1 and 2.57 eV on Ca. None of the compounds of Fe that were calculated would form first in that growth, so the heat at saturation is the same. The higher the heat at saturation, the less dissolves. The host lies 40 meV per atom above its competing phases of other formulas, and is taken as level with them for the chemical potentials, which is a convention: setting them by the host and some of those phases could move a heat by many times that much. r²SCAN puts the magnetic metal Fe too low in energy beside many of its compounds, so a heat that is counted from it may be some tenths of an eV too high, above all where the solute loses its moment.", "With the Fe on Zn2, relaxing moves the nearest atoms: 2 Ir by under 0.01 Å; 2 Zn by 0.04 Å inwards. The Fe stays on the site, and as nearest neighbours has 2 Ir at 2.44 Å and 2 Zn at 2.63 Å. By the cell's stress and the host's bulk modulus, each atom of Fe would shrink the crystal by 2.1 Å³, or 11% of a mean atom's volume. The Fe has a moment of 3.07 μB. A real solute's may fluctuate or be screened, which this calculation can't show, and its size and heat depend on it. The cell has a net moment of 3.51 μB, along the solute's. The host's largest moments, up to 0.15 μB, are on 2 Ir at 2.4 Å from the solute's site.", "On Ir the Fe would change the volume by −2.5 Å³, has a moment of 2.66 μB, and has 6 Zn at 2.42 to 2.61 Å. On Zn1 it would change the volume by −2.2 Å³, has a moment of 2.93 μB, and has 2 Ir at 2.41 to 2.66 Å and 4 Zn at 2.59 Å. On Ca it would change the volume by −5.1 Å³, ends 1.20 Å off the site, has a moment of 3.31 μB, and has 4 Zn at 2.64 to 2.72 Å and 2 Ir at 2.67 Å.", "No site between the atoms was calculated. Each cell was relaxed again after the Fe had been pushed 0.3 Å off its place, so that no symmetry could hold it. That lowered the cell's energy by 0.24 eV for the lone Fe on Ca, and the results above are for that form. A lower form may still have been missed. Zero-point motion and the entropy of vibrations are left out."]}, "run_times": {"this_property": ["Choice of a supercell: 2 s on 16 vCPUs (AMD EPYC).", "r²SCAN single point, 3 runs (10 atoms, 864 k-points): 76 s to 2.3 min each on 4 vCPUs (Intel Xeon), summing to 5.4 min.", "r²SCAN single point, 10 runs (60 atoms, spin-polarised): from 52 s (16 k-points) to 21 min (144 k-points) on 16 vCPUs, summing to 90 min.", "r²SCAN relaxation in a fixed cell, 17 runs (60 atoms, 16 k-points): from 24 s (4 steps) to 8.2 min (spin-polarised, 5 steps) on 16 vCPUs, summing to 45 min.", "Together these used 36 vCPU-hours.", "Its runs, timed or not, include those on the perfect crystal, but not any shared ones behind its elements' energies and its competing phases."]}}